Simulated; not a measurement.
{"formula": "Na2CdSnS4", "space_group": "C2", "property": "relaxed structure and ground state", "method": {"name": "vdW-DF-cx", "program": "VASP 6.6.1", "in_general": "The crystal is relaxed with density functional theory in VASP, a plane-wave PAW code, using vdW-DF-cx, a nonlocal van der Waals functional, with spin. DFT starts from a learned potential's guess (PET-MAD or PET-OMat) where that lies near the starting structure, and from the starting structure too where the guess goes far. A few collinear magnetic orders are tried wherever a moment survives, and the relaxation keeps the starting symmetry unless such an order lowers it. All this is at 0 K, for perfectly ordered crystals, without zero-point energy, spin–orbit coupling or a Hubbard U. VASP gives the energies, forces and stresses, and our own optimiser moves the atoms and the cell, with the stress corrected for the finite cutoff."}, "structure": {"cell": {"a": 8.469, "b": 8.445, "c": 6.709, "beta": 128.79}, "sites": [["Na", "2a", 0, 0, 0], ["Na", "2b", 0, 0.2282, 0.5], ["Cd", "2a", 0, 0.4546, 0], ["Sn", "2b", 0, 0.6777, 0.5], ["S", "4c", 0.2181, 0.5099, 0.4726], ["S", "4c", 0.2206, 0.7752, 0.9348]], "relaxed_in": "vdW-DF-cx", "starting_structure": "a calculated one from the Materials Project", "before_relaxation": {"space_group": "C2", "cell": {"a": 9.004, "b": 10.498, "c": 6.467, "beta": 133.8}, "sites": [["Na", "2a", 0, 0, 0], ["Na", "2b", 0, 0.2537, 0.5], ["Cd", "2a", 0, 0.4873, 0], ["Sn", "2b", 0, 0.7374, 0.5], ["S", "4c", 0.2115, 0.6117, 0.4719], ["S", "4c", 0.2296, 0.8597, 0.9403]]}}, "values": {"volume_Å3_per_atom": 23.38, "density_g_per_cm3": 3.6, "formation_energy_eV_per_atom": -0.806, "band_gap_eV": 1.59, "least_direct_gap_eV": 1.67, "magnetic_order": "none"}, "notes_on_the_results": {"notes": ["Relaxed Na₂CdSnS₄: space group C2, 8 atoms in the primitive cell, 23.38 Å³ per atom, 3.60 g/cm³", "Neighbours: Na1 has 6 S (2 at 2.76, 2 at 2.88 and 2 at 3.15 Å) [NaS₆ octahedron, uneven bonds, angles 80 to 98°]. Na2 has 6 S (2 at 2.93, 2 at 2.98 and 2 at 3.09 Å) [NaS₆ octahedron, angles 79 to 102°]. Cd has 4 S (2 at 2.52 and 2 at 2.61 Å) [CdS₄, with angles of 91, 101, 109 and 159°]. Sn has 4 S at 2.42 Å [SnS₄, with angles of 99, 104, 108 and 140°]. S1 has 1 Sn at 2.42 Å, 1 Cd at 2.52 Å and 3 Na (1 at 2.76, 1 at 2.93 and 1 at 3.09 Å). S2 has 1 Sn at 2.42 Å, 1 Cd at 2.61 Å and 3 Na (1 at 2.88, 1 at 2.98 and 1 at 3.15 Å). The shortest Na–Sn distance is 3.69 Å, Na–Cd 3.84 Å, Cd–Sn 3.85 Å and Na–Na 3.87 Å.", "DFT ends in this structure from a learned potential's guess, which lay near the starting structure.", "Formation energy: −0.806 eV per atom, from bcc Na (space group Im-3m), hcp Cd (space group P6_3/mmc), white Sn (space group I4_1/amd; vdW-DF-cx puts this form 56 meV per atom lower than grey Sn) and orthorhombic S₈ (space group Fddd).", "Magnetism: no moments survive from a start with parallel spins.", "Band gap (vdW-DF-cx): 1.59 eV, indirect, from the zone-boundary point k = (1, 0, −0.5) to Γ. The least direct gap is 1.67 eV, at Γ. Here k is in the reciprocal axes of the conventional cell."]}, "run_times": {"this_calculation": ["VASP, vdW-DF-cx single point, 2 runs (8 atoms): 47 s (3×3×3 k-mesh, spin-polarised, light settings) and 61 s (5×5×5 k-mesh) on 16 vCPUs (AMD EPYC).", "The learned potential PET-OMat, finite-difference Hessian to precondition DFT's relaxation, 2 runs (8 atoms): 12 s each on 4 vCPUs (AMD EPYC).", "VASP, vdW-DF-cx relaxation, 2 runs (8 atoms, 3×3×3 k-mesh): 88 s (3 steps) and 6.2 min (16 steps) on 16 vCPUs.", "VASP, vdW-DF-cx single point with band energies (8 atoms, 60 k-points, bands at 136 k-points): 91 s on 16 vCPUs (Intel Xeon).", "Together these used 3.0 vCPU-hours."]}}